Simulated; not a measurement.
{"series": "The asymmetric 55.9° tilt boundary about [110], (-1 1 11)/(-7 7 5) in cubic conductors", "what_changes": "the conductor", "about": "These values are gathered from the members' own records, and the series may have further members that aren't given here. A pair of members is compared in the methods that have both. The methods disagree on it if two put it in opposite orders, each by more than any stated margin, and it's otherwise too close to tell if one is within that margin. Signs are counted likewise. A percentage is null where the mean size is within the margin. Agreement between methods doesn't show that they're right.", "quantities": [{"quantity": "the specific resistance at 300 K, in fΩ m²", "methods_and_checks": [{"for": ["Cu (fcc)", "Mo (bcc)"], "about": "Plane-wave DFT, of one flat boundary in a small repeat, which r²SCAN relaxed from learned potentials' proposals. A resistance is from the Landauer transmission, and leaves out the perfect crystals' ballistic one. This method missed its lab check. As a share of what measured polycrystals show for each boundary crossed, which is itself uncertain by up to twofold, the median resistance of three to five clean general boundaries was about 110% in Al, 30% in Cu and 30% in Ni. Against less certain measurements it was about 110% in Ag, 50% in Au and 90% in Mo. In Zn the search gave too few boundaries to compare. Earlier studies by this method missed too, as real boundaries in bulk metals resisted more than the calculated ones. These energies haven't been compared with measurements."}, {"for": ["NiAl (CsCl type)", "RuAl (CsCl type)"], "about": "Plane-wave DFT, of one flat boundary in a small repeat, which r²SCAN relaxed from learned potentials' proposals. A resistance is from the Landauer transmission, and leaves out the perfect crystals' ballistic one. We found no usable measurement of the resistance of a boundary or fault in such a compound. On elemental metals' clean boundaries this method missed its lab check, as in earlier studies, since real polycrystals resisted up to several times as much. These energies haven't been compared with measurements."}], "members": [{"member": "Cu (fcc)", "note": "In r²SCAN another form, within 0.01 J/m² of this one, resists 6% more. In PBEsol: the sum over k-points may be over 5% off. In PBEsol: a crystal's potential in the slab strays from its bulk's by over 0.15 eV somewhere, so the slab may be too short.", "r²SCAN": 0.128, "PBEsol": 0.128, "LAK": 0.131}, {"member": "Mo (bcc)", "r²SCAN": 0.998, "PBEsol": 0.95, "LAK": 1.06}, {"member": "NiAl (CsCl type)", "note": "In r²SCAN another form, within 0.04 J/m² of this one, resists 5% less.", "r²SCAN": 0.769, "PBEsol": 0.735, "LAK": 0.823}, {"member": "RuAl (CsCl type)", "note": "In r²SCAN another form, within 0.04 J/m² of this one, resists 6% more.", "r²SCAN": 1.19, "PBEsol": 1.13, "LAK": 1.27}], "agreement": {"margin": 0.04, "all methods": {"on_each_member's_sign": {"agree": 4, "disagree": 0}, "on_each_pair's_order": {"agree": 6, "disagree": 0}}, "PBEsol against r²SCAN": {"on_each_member's_sign": {"agree": 4, "disagree": 0}, "on_each_pair's_order": {"agree": 6, "disagree": 0}, "mean_difference": -0.0355, "mean_absolute_difference_as_percent_of_the_mean_size": 4.6, "mean_absolute_difference_in_changes_between_members_as_percent_of_their_mean_size": 5.7}, "LAK against r²SCAN": {"on_each_member's_sign": {"agree": 4, "disagree": 0}, "on_each_pair's_order": {"agree": 6, "disagree": 0}, "mean_difference": 0.0498, "mean_absolute_difference_as_percent_of_the_mean_size": 6.5, "mean_absolute_difference_in_changes_between_members_as_percent_of_their_mean_size": 7.0}}}, {"quantity": "the energy, in J/m²", "methods_and_checks": [{"for": ["Cu (fcc)", "Mo (bcc)"], "about": "Plane-wave DFT, of one flat boundary in a small repeat, which r²SCAN relaxed from learned potentials' proposals. A resistance is from the Landauer transmission, and leaves out the perfect crystals' ballistic one. This method missed its lab check. As a share of what measured polycrystals show for each boundary crossed, which is itself uncertain by up to twofold, the median resistance of three to five clean general boundaries was about 110% in Al, 30% in Cu and 30% in Ni. Against less certain measurements it was about 110% in Ag, 50% in Au and 90% in Mo. In Zn the search gave too few boundaries to compare. Earlier studies by this method missed too, as real boundaries in bulk metals resisted more than the calculated ones. These energies haven't been compared with measurements."}, {"for": ["NiAl (CsCl type)", "RuAl (CsCl type)"], "about": "Plane-wave DFT, of one flat boundary in a small repeat, which r²SCAN relaxed from learned potentials' proposals. A resistance is from the Landauer transmission, and leaves out the perfect crystals' ballistic one. We found no usable measurement of the resistance of a boundary or fault in such a compound. On elemental metals' clean boundaries this method missed its lab check, as in earlier studies, since real polycrystals resisted up to several times as much. These energies haven't been compared with measurements."}], "members": [{"member": "Cu (fcc)", "note": "In r²SCAN another form, within 0.01 J/m² of this one, resists 6% more. In PBEsol: the sum over k-points may be over 5% off. In PBEsol: a crystal's potential in the slab strays from its bulk's by over 0.15 eV somewhere, so the slab may be too short.", "r²SCAN": 0.57, "PBEsol": 0.59, "RPBE": 0.46}, {"member": "Mo (bcc)", "r²SCAN": 2.1, "PBEsol": 2.05, "RPBE": 1.88}, {"member": "NiAl (CsCl type)", "note": "In r²SCAN another form, within 0.04 J/m² of this one, resists 5% less.", "r²SCAN": 1.08, "PBEsol": 1.0, "RPBE": 0.89}, {"member": "RuAl (CsCl type)", "note": "In r²SCAN another form, within 0.04 J/m² of this one, resists 6% more.", "r²SCAN": 1.7, "PBEsol": 1.69, "RPBE": 1.51}], "agreement": {"margin": 0.03, "all methods": {"on_each_member's_sign": {"agree": 4, "disagree": 0}, "on_each_pair's_order": {"agree": 6, "disagree": 0}}, "PBEsol against r²SCAN": {"on_each_member's_sign": {"agree": 4, "disagree": 0}, "on_each_pair's_order": {"agree": 6, "disagree": 0}, "mean_difference": -0.03, "mean_absolute_difference_as_percent_of_the_mean_size": 2.9, "mean_absolute_difference_in_changes_between_members_as_percent_of_their_mean_size": 6.5}, "RPBE against r²SCAN": {"on_each_member's_sign": {"agree": 4, "disagree": 0}, "on_each_pair's_order": {"agree": 6, "disagree": 0}, "mean_difference": -0.178, "mean_absolute_difference_as_percent_of_the_mean_size": 13.0, "mean_absolute_difference_in_changes_between_members_as_percent_of_their_mean_size": 6.3}}}]}